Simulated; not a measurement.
{"formula": "KSr3IrO6", "space_group": "R-3c", "property": "relaxed structure and formation energy", "method": {"name": "r²SCAN", "program": "dft", "known_error": "On oxides and halides in our tests, it missed measured formation enthalpies by 0.07 eV per atom and volumes by 1% on average. Its competing phases and elements may have used any of our builds. Put on one zero, their energies agreed within 0.13 meV per atom in nine of ten, but about one magnetic run in fifty ended in another state."}, "notes": ["A learned potential took the relaxation's first steps, and DFT finished it. No distortion of lower symmetry was looked for, except any that an order of spins or orbitals brings, so the crystal may be unstable against one.", "The values with spin–orbit coupling rest on a further run, with no atom moved and the spins started along c. All the others leave it out.", "The hull is built from a list of measured and predicted phases of these elements, in the same method. Most of those were relaxed by a learned potential and then loosely by DFT, which in a few left the potential's cell as it was.", "In our tests the cohesive energies of 22 transition metals missed by 0.4 eV per atom on average, and a compound carries its elements' errors in proportion.", "The formation energy is relative to bcc K, fcc Sr (ferromagnetic in r²SCAN, unlike the real metal; the moments lower that metal by about 8 meV per Sr atom), fcc Ir and O₂ molecules.", "Our list of phases has no other structure of this formula, so none was compared.", "Its two gaps alone don't show whether spin–orbit coupling has inverted the bands.", "The magnetic orders were compared without spin–orbit coupling, which is strong on Ir, and can change which is lowest.", "r²SCAN can choose the wrong magnetic order, or give one to a crystal that really has none."], "caution": "Some of these results are doubtful; see the notes after them.", "structure": {"cell": {"a": 9.627, "c": 12.212}, "sites": [["K", "6a", 0, 0, 0.25], ["Sr", "18e", 0.3598, 0, 0.25], ["Ir", "6b", 0, 0, 0], ["O", "36f", 0.0277, 0.1857, 0.4096]], "relaxed_in": "r²SCAN", "before_relaxation": {"source": "a calculated one from the Open Quantum Materials Database", "space_group": "R-3c", "cell": {"a": 9.589, "c": 12.302}, "sites": [["K", "6a", 0, 0, 0.25], ["Sr", "18e", 0.3611, 0, 0.25], ["Ir", "6b", 0, 0, 0], ["O", "36f", 0.0264, 0.1863, 0.4077]]}}, "values": {"formation_energy_eV_per_atom": -2.24, "energy_above_hull_meV_per_atom": 0, "cohesive_energy_eV_per_atom": 5.0, "band_gap_eV": 0.13, "gap_is_direct": true, "least_direct_gap_eV": 0.13, "density_g_per_cm3": 6.0, "volume_Å3_per_atom": 14.85, "magnetic_order": "antiferromagnetic", "kind_of_order_is_decided_in_this_method": true, "net_moment_μB_per_formula_unit": 0.0, "formation_energy_with_spin_orbit_eV_per_atom": -2.248, "band_gap_with_spin_orbit_eV": 0.11, "dimensions_of_bonding": 3, "is_polar": false, "nearest_neighbours_Å": {"Ir–O": 2.0, "Sr–O": 2.56, "K–O": 2.57}, "neighbours": {"K": "6 O at 2.57 Å", "Sr": "8 O at 2.56 to 2.79 Å", "Ir": "6 O at 2.00 Å [IrO₆ octahedron]", "O": "1 Ir at 2.00 Å, 4 Sr at 2.56 to 2.79 Å and 1 K at 2.57 Å"}, "shortest_distances_of_other_pairs_Å": {"K–Ir": 3.05, "Sr–Ir": 3.25, "K–Sr": 3.46, "Sr–Sr": 3.7}, "lowest_mixture_of_other_formulas": [{"formula": "Sr4IrO6", "space_group": "R-3c", "share_of_atoms": 0.333, "formation_energy_eV_per_atom": -2.502, "structure_is_from": "the Materials Project"}, {"formula": "Sr3IrO6", "space_group": "P1", "share_of_atoms": 0.303, "formation_energy_eV_per_atom": -2.306, "structure_is_by_analogy": true}, {"formula": "K3IrO4", "space_group": "I4/mmm", "share_of_atoms": 0.242, "formation_energy_eV_per_atom": -1.39, "structure_is_from": "Alexandria"}, {"formula": "SrO", "space_group": "Fm-3m", "share_of_atoms": 0.121, "formation_energy_eV_per_atom": -2.976, "structure_is_from": "the Materials Project"}], "energy_above_that_mixture_meV_per_atom": -10}, "notes_on_the_results": {"notes": ["Through its 8 O, Sr shares faces with 4 Sr and 2 Ir, edges with 4 Sr, and corners with 4 Sr and 2 Ir. Through its 6 O, Ir shares faces with 6 Sr, and corners with 6 Sr. That count leaves out K.", "The relaxed crystal is itself among the listed phases, one from OQMD.", "The band gap is direct, at Γ.", "Without a U, the gap in r²SCAN of a compound with moments on an open d shell can be several times too narrow.", "By the formula's charges, its Ir has four 5d electrons, and in an octahedron spin–orbit coupling usually leaves such an ion with no moment (J = 0). So the real crystal may well have no moments on Ir, and no order of them. In our tests K₂OsBr₆ and Ba₂YIrO₆ kept their moments even with the coupling, though both are really non-magnetic (Warzanowski et al., doi:10.1103/PhysRevB.108.125120, 2023; and Hammerath et al., arXiv:1707.06027, 2017)."]}, "run_times": {"relaxation_and_ground_state": ["The learned potential PET-MAD, first guess at the structure, which DFT may not use (22 atoms): 12 s on 4 vCPUs (AMD EPYC).", "r²SCAN single point, 6 runs: from 9 s (22 atoms, 32 k-points, spin-polarised) to 2.9 min (44 atoms, 64 k-points, spin-polarised, light settings) on 4 vCPUs, summing to 5.3 min.", "r²SCAN single point, 9 runs (spin-polarised): from 10 s (22 atoms, 108 k-points, light settings) to 38 s (44 atoms, 50 k-points, light settings) on 16 vCPUs (Intel Xeon), summing to 3.1 min.", "r²SCAN relaxation (22 atoms, 112 k-points, spin-polarised, 5 steps): 4 s on one H100 GPU.", "r²SCAN relaxation (22 atoms, 54 k-points, spin-polarised, 4 steps): 32 s on 4 vCPUs (Intel Xeon 6975P-C).", "r²SCAN single point with band energies, 3 runs (22 atoms, spin-polarised): from 27 s (50 k-points, bands at 12 k-points) to 6.6 min (112 k-points, bands at 100 k-points) on 4 vCPUs, summing to 7.9 min.", "r²SCAN+SOC single point with band energies (22 atoms, 50 k-points, bands at 12 k-points): 83 s on 4 vCPUs (Intel Xeon Platinum 8488C).", "r²SCAN+SOC single point with band energies (22 atoms, 50 k-points, with a search for the band edges over many further k-points): 23 s on 16 vCPUs (AMD EPYC).", "Together these used 1.9 vCPU-hours and 4 s of an H100."]}}